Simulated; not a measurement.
{"formula": "K2La2PaSe6", "space_group": "C2/m", "property": "relaxed structure and formation energy", "method": {"name": "r²SCAN+rVV10", "program": "dft", "known_error": "On compounds of Pa to Cm in our tests, with or without rVV10, it missed over 50 measured formation enthalpies by 0.07 to 0.08 eV per atom and 147 volumes by 2.2% on average. Its competing phases and elements may have used any of our builds. Put on one zero, their energies agreed within 0.13 meV per atom in nine of ten, but about one magnetic run in fifty ended in another state."}, "notes": ["A learned potential took the relaxation's first steps, and DFT finished it. No distortion of lower symmetry was looked for, except any that an order of spins or orbitals brings, so the crystal may be unstable against one.", "The values with spin–orbit coupling rest on a further run, with no atom moved and the spins started along c. All the others leave it out. With Pa to Cm we haven't tested the coupling's effect on the formation energy against measurement, and it can differ much between functionals and between programs.", "The hull is built from a list of measured and predicted phases of these elements, in the same method. Most of those were relaxed by a learned potential and then loosely by DFT, which in a few left the potential's cell as it was.", "In our tests the cohesive energies of Th to Cm missed by up to 1 eV per atom.", "A label such as Se1 counts that element's sites, in the structure's order.", "The formation energy is relative to bcc K, double hcp La, tetragonal Pa and trigonal Se.", "Our list of phases has no other structure of this formula, so none was compared.", "Few compounds of Pa have been made, so a missing competing phase is likelier than usual.", "A partly filled 5f shell has several states in r²SCAN, and a calculation can end in one that is up to 0.1 eV per atom above the lowest, with another gap and another ranking of the magnetic orders.", "The moments on protactinium are the spins alone, without the orbital moment, which opposes the spin and is usually as large or larger. The real moments on protactinium, and their order, may be quite different, or they may vanish.", "Protactinium has no stable isotope, so this crystal is radioactive.", "With spin–orbit coupling a gap in r²SCAN+rVV10 is usually too narrow, so it needn't be nearer the real one than the gap without.", "r²SCAN+rVV10 can choose the wrong magnetic order, or give one to a crystal that really has none."], "caution": "Some of these results are doubtful; see the notes after them.", "values": {"formation_energy_eV_per_atom": -1.946, "energy_above_hull_meV_per_atom": 45, "cohesive_energy_eV_per_atom": 4.98, "band_gap_eV": 0.85, "gap_is_direct": false, "least_direct_gap_eV": 0.88, "density_g_per_cm3": 4.74, "volume_Å3_per_atom": 33.81, "magnetic_order": "ferromagnetic", "kind_of_order_is_decided_in_this_method": false, "net_moment_μB_per_formula_unit": 1.0, "formation_energy_with_spin_orbit_eV_per_atom": -1.946, "band_gap_with_spin_orbit_eV": 0.7, "dimensions_of_bonding": 3, "is_polar": false, "nearest_neighbours_Å": {"Pa–Se": 2.87, "La–Se": 3.01, "K–Se": 3.32}, "neighbours": {"K": "6 Se (4 at 3.32 and 2 at 3.37 Å) [KSe₆ octahedron, angles 78 to 100°]", "La": "6 Se (4 at 3.01 and 2 at 3.02 Å) [LaSe₆ octahedron, angles 82 to 96°]", "Pa": "6 Se (2 at 2.87 and 4 at 2.88 Å) [PaSe₆ octahedron]", "Se1": "1 Pa at 2.87 Å, 2 La at 3.01 Å and 2 K at 3.32 Å", "Se2": "1 Pa at 2.88 Å, 2 La at 3.01 and 3.02 Å and 2 K at 3.32 and 3.37 Å"}, "lowest_mixture_of_other_formulas": [{"formula": "KLaSe2", "space_group": "R-3m", "share_of_atoms": 0.364, "formation_energy_eV_per_atom": -2.097, "structure_is_by_analogy": true}, {"formula": "La2PaSe5", "space_group": "Pnma", "share_of_atoms": 0.364, "formation_energy_eV_per_atom": -2.133, "structure_is_by_analogy": true}, {"formula": "K2PaSe3", "space_group": "C2/m", "share_of_atoms": 0.273, "formation_energy_eV_per_atom": -1.662, "structure_is_from": "Alexandria"}], "energy_above_that_mixture_meV_per_atom": 45}, "structure": {"cell": {"a": 7.56, "b": 12.969, "c": 8.001, "beta": 108.5}, "sites": [["K", "4g", 0, 0.1702, 0], ["La", "4h", 0, 0.3344, 0.5], ["Pa", "2c", 0, 0, 0.5], ["Se", "4i", 0.2456, 0, 0.2909], ["Se", "8j", 0.2296, 0.1608, 0.7089]], "relaxed_in": "r²SCAN+rVV10", "before_relaxation": {"source": "a calculated one from the Alexandria database", "space_group": "C2/m", "cell": {"a": 7.599, "b": 13.021, "c": 8.192, "beta": 108.03}, "sites": [["K", "4g", 0, 0.1692, 0], ["La", "4h", 0, 0.3343, 0.5], ["Pa", "2c", 0, 0, 0.5], ["Se", "4i", 0.2465, 0, 0.2966], ["Se", "8j", 0.2266, 0.1605, 0.7033]]}}, "notes_on_the_results": {"notes": ["Through its 6 Se, La shares edges with 3 La and 3 Pa. Through its 6 Se, Pa shares edges with 6 La. That count leaves out K.", "The magnetic order is undecided, since the lowest states are too close to rank with confidence. The spins lie 7.5 Å or more apart and hardly couple, so they would be paramagnetic at all but the lowest temperatures.", "The band gap is indirect, from Γ to the zone-boundary point k = (0.5, 0.5, −0.5). Both edges of the gap belong to the majority spin. The least direct gap within one spin lies at the zone-boundary point k = (0.5, 0.5, −0.5). r²SCAN puts the filled 5f levels of protactinium too high and the empty ones too low, so the real gap may be much wider than r²SCAN's. Here k is in the reciprocal axes of the conventional cell."]}, "run_times": {"relaxation_and_ground_state": ["The learned potential PET-MAD, first guess at the structure, which DFT may not use (11 atoms): 13 s on 4 vCPUs (AMD EPYC).", "r²SCAN+rVV10 single point, 2 runs (11 atoms): 11 s (3×3×3 k-mesh, spin-polarised) and 21 s (60 k-points, light settings) on 4 vCPUs.", "r²SCAN+rVV10 single point, 11 runs (spin-polarised): from 5 s (11 atoms, 60 k-points, light settings) to 25 s (11 atoms, 108 k-points) on 16 vCPUs, summing to 2.8 min.", "r²SCAN+rVV10 relaxation (11 atoms, 60 k-points, spin-polarised, 5 steps): 34 s on 16 vCPUs (AMD EPYC).", "r²SCAN+rVV10 single point with band energies, 3 runs (11 atoms, spin-polarised): from 7 s (32 k-points, bands at 15 k-points) to 43 s (108 k-points, bands at 139 k-points) on 16 vCPUs, summing to 65 s.", "r²SCAN+rVV10+SOC single point with band energies, 2 runs (11 atoms, 32 k-points): 45 s (bands at 15 k-points) and 60 s (with a search for the band edges over many further k-points) on 16 vCPUs (Intel Xeon).", "Together these used 1.7 vCPU-hours."]}}